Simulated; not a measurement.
{"formula": "Cd4GeSe6", "space_group": "Cc", "property": "spin–orbit splittings at the band edges", "method": {"name": "r²SCAN with spin–orbit coupling", "program": "dft", "known_error": "In our tests on 11 semiconductors with no atom heavier than tellurium, r²SCAN's split-off energies were typically 5% under the measured ones (in Carrier and Wei, arXiv:cond-mat/0403409), while its gaps are usually too narrow, and its spin splittings have had only one test against measurement (Sakano et al., arXiv:1205.3005)."}, "notes": ["The bands, and so the gap, were made self-consistent with spin–orbit coupling, with no atom moved.", "The remaining notes are on the crystal's structure and ground state.", "The gap in r²SCAN+rVV10 is typically 20 to 30% too narrow, by our tests."], "caution": "Some of these results are doubtful; see the notes after them.", "structure": {"cell": {"a": 12.893, "b": 7.439, "c": 12.89, "beta": 109.88}, "sites": [["Cd", "4a", 0, 0.0755, 0], ["Cd", "4a", 0.1323, 0.2993, 0.3418], ["Cd", "4a", 0.3142, 0.3891, 0.6925], ["Cd", "4a", 0.3423, 0.1061, 0.0075], ["Ge", "4a", 0.066, 0.2315, 0.7558], ["Se", "4a", 0.1074, 0.4852, 0.6684], ["Se", "4a", 0.1442, 0.2818, 0.9456], ["Se", "4a", 0.1452, 0.0178, 0.2041], ["Se", "4a", 0.3215, 0.2476, 0.5064], ["Se", "4a", 0.3749, 0.2588, 0.2064], ["Se", "4a", 0.4473, 0.2708, 0.8859]], "relaxed_in": "r²SCAN+rVV10", "starting_structure": "a measured one from the Crystallography Open Database"}, "values": {"r²SCAN_gap_without_the_coupling_eV": 1.22, "r²SCAN_gap_with_the_coupling_eV": 1.16, "valence_top_at": "Γ", "conduction_bottom_at": "Γ", "valence_spin_splitting_meV": 0, "valence_spin_splitting_coefficient_α_eV_Å": 0.12, "conduction_spin_splitting_meV": 0, "conduction_spin_splitting_coefficient_α_eV_Å": "under 0.05"}, "measured": ["Measured: band gap 1.77 eV (single crystal, direct, photocurrent quantum yield spectra)."], "ground_state": {"method": "r²SCAN+rVV10", "program": "dft", "energy_above_hull_meV_per_atom": 1, "magnetic_order": "none"}, "notes_on_the_results": {"notes": ["Without the coupling, the valence edge at Γ has three levels within 136 meV. With it, the second pair of levels there lies 66 meV lower than the first, and the third 155 meV lower. The closest fit to one threefold level has a split-off energy of 75 meV. That doesn't count as a value, since without the coupling another level lies only 42 meV beyond them, and may be among those pairs.", "Without the coupling, the conduction edge isn't a threefold level that lies clear of the other bands, so it gets no split-off energy.", "Spins at the valence edge: the band's two branches lie within 1 meV of each other. Near Γ they part by 2αk, with a linear coefficient α of 0.12 eV Å across [2 0 −1] and next to nothing along it. The spins circle round the point at right angles to k, in Rashba's pattern. Their component along any one axis makes up at most 66% of their squared length, with each direction of k weighted by its splitting squared. But the spin–orbit field that splits the branches keeps less to one axis than the spins do, since they follow it more fully along some axes than along others. The field's share, which is the largest α² over the sum of α² along α's three principal axes, is 51%, and counts as the overall share. Rashba's pattern makes up 96% of the spins' squared length, with the same weights.", "Spins at the conduction edge: the band's two branches lie within 1 meV of each other. Near Γ they have no splitting that is linear in k, or one with a coefficient under 0.05 eV Å. The fit gives about 0.028, which is too small to be resolved here."]}, "run_times": {"this_property": ["r²SCAN single point, 2 runs (22 atoms): 24 s (18 k-points) and 60 s (64 k-points) on 4 vCPUs.", "r²SCAN single point with band energies (22 atoms, 18 k-points, bands at 60 k-points): 25 s on 16 vCPUs (AMD EPYC).", "r²SCAN single point with band energies (22 atoms, 18 k-points, bands at 5 k-points): 50 s on 4 vCPUs (Intel Xeon 6975P-C).", "r²SCAN+SOC single point with band energies (22 atoms, 18 k-points, with a search for the band edges over many further k-points): 6.2 min on 16 vCPUs (Intel Xeon).", "Together these used 1.9 vCPU-hours."]}}